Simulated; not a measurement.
{"material": "amorphous Lu₀.₈Si₀.₂O₁.₆ on GaAs", "family": "amorphous insulators on silicon, germanium and other cubic channels", "design": {"channel": "GaAs", "host": "Lu", "guest": "Si", "share": 0.2, "nitrogen": 0}, "what": "one cell of amorphous Lu₀.₈Si₀.₂O₁.₆", "formula": "Lu32O64Si8", "method": "Quenched from the melt with the learned potential PET-MAD, which also gave the vibrations, and relaxed with its cell in r²SCAN (our DFT code). The gap with vibrations is from one snapshot, so its difference from the gap at rest is noisy. A gap is at Γ. It passes over one filled level for every 20 anions, and up to as many empty ones that are spread over fewer than ten atoms. The optical permittivity is from r²SCAN in VASP.", "check_against_measurements": {"summary": "This method failed its check, against internal photoemission from one group on 12 channels and photoemission from seven groups on silicon. Between channels, a change in the insulator's conduction edge over the channel's valence edge was 0.68 eV off (root mean square), where 0.5 was allowed and predicting no change gives 0.70. A change of insulator was 0.69 eV off for electrons, against 0.64, and 0.87 for holes, against 0.92. Without silica, both were about twice as far off as predicting no change. Against internal photoemission, the conduction edges of insulators other than silica lay 0.5 eV too low on silicon, on average, and 0.5 eV too high on germanium. Barriers for holes were 0.7 eV too high on average, and Al₂O₃'s and HfO₂'s on silicon 0.9 to 2.3 eV too high. Nine of the alloy channels weren't compared, SiGe among them. The channel's gap, which the barrier for electrons subtracts, is unchecked, as are the density, the permittivity and the bonds.", "properties": {}}, "caveats": ["By our own rule, a cell is partly crystallised if its cations' strongest Bragg peak is over half a perfect crystal's. Glassy ones have 0.15 to 0.4 of it, and some lie between.", "The hybrid's gaps of these glasses can miss those of real films by about 2 eV either way. Silica's is 9.9 eV against a measured 8.9 (Afanas'ev and Stesmans, 2000)."], "quench_ps": 13.8, "partly_crystallised": false, "density_g_cm3": 7.949, "optical_permittivity_zz": 3.363, "gap_ev": {"r2scan": 4.243, "hse06": 5.465, "dielectric_dependent_pbe0": 6.66, "dielectric_dependent_pbe0_with_vibrations": 6.308}, "cations": {"Lu": {"anions_around": 6.281, "median_bond_angstrom": 2.244}, "Si": {"anions_around": 4.125, "median_bond_angstrom": 1.634}}, "largest_force_left_ev_angstrom": 0.05, "structure_from_learned_potential": {"lattice_angstrom": [[11.317, 0.0, 0.0], [0.0, 11.317, 0.0], [0.0, 0.0, 11.317]], "sites_fractional": [["O", 0.1993, 0.8373, 0.5963], ["O", 0.3177, 0.5879, 0.1715], ["O", 0.8172, 0.3347, 0.5576], ["O", 0.3163, 0.0649, 0.467], ["O", 0.6152, 0.5542, 0.1403], ["O", 0.7709, 0.1195, 0.4048], ["Si", 0.843, 0.9963, 0.4376], ["Si", 0.2841, 0.8168, 0.4848], ["Lu", 0.6972, 0.8193, 0.9524], ["O", 0.5127, 0.4997, 0.7907], ["Lu", 0.3235, 0.2163, 0.8635], ["O", 0.7474, 0.7984, 0.7542], ["O", 0.7921, 0.9954, 0.9001], ["Lu", 0.2674, 0.7292, 0.0375], ["Lu", 0.4671, 0.6402, 0.5011], ["O", 0.8729, 0.7184, 0.9569], ["Lu", 0.6243, 0.8514, 0.6288], ["Si", 0.2065, 0.1405, 0.1368], ["O", 0.0898, 0.5178, 0.2259], ["O", 0.9092, 0.0662, 0.1705], ["Lu", 0.9452, 0.5177, 0.3469], ["Lu", 0.0648, 0.6905, 0.5712], ["Lu", 0.8768, 0.1301, 0.0004], ["O", 0.549, 0.9299, 0.9115], ["O", 0.2422, 0.8485, 0.8982], ["O", 0.6927, 0.1405, 0.0651], ["Lu", 0.9886, 0.6414, 0.0776], ["O", 0.4569, 0.1484, 0.9774], ["O", 0.02, 0.7121, 0.3849], ["O", 0.8496, 0.5803, 0.1879], ["Lu", 0.0293, 0.8985, 0.2812], ["O", 0.3104, 0.4877, 0.656], ["O", 0.6666, 0.7188, 0.497], ["O", 0.4829, 0.2408, 0.7589], ["Si", 0.0344, 0.1541, 0.7029], ["O", 0.0612, 0.4945, 0.5017], ["Lu", 0.0027, 0.1886, 0.2957], ["O", 0.3553, 0.8764, 0.1265], ["O", 0.6127, 0.3409, 0.2482], ["Lu", 0.7581, 0.4175, 0.1433], ["O", 0.9968, 0.8094, 0.7124], ["O", 0.4033, 0.4593, 0.432], ["O", 0.8749, 0.3247, 0.9996], ["Lu", 0.7164, 0.0065, 0.2094], ["Lu", 0.7124, 0.3117, 0.4043], ["Lu", 0.5182, 0.4965, 0.987], ["Lu", 0.1749, 0.9346, 0.7549], ["O", 0.3357, 0.1516, 0.2002], ["O", 0.4907, 0.7211, 0.6899], ["O", 0.3658, 0.6329, 0.8891], ["Lu", 0.8754, 0.9456, 0.737], ["O", 0.5841, 0.6713, 0.9111], ["Lu", 0.2351, 0.417, 0.5032], ["Lu", 0.2156, 0.5279, 0.8151], ["O", 0.0614, 0.291, 0.7212], ["O", 0.2255, 0.8563, 0.3589], ["O", 0.6692, 0.3938, 0.9674], ["O", 0.1447, 0.2436, 0.4279], ["O", 0.8227, 0.8962, 0.3345], ["O", 0.4139, 0.383, 0.1041], ["O", 0.1417, 0.5803, 0.9883], ["O", 0.2506, 0.3783, 0.9143], ["Lu", 0.9491, 0.4252, 0.6497], ["Lu", 0.6139, 0.1022, 0.8824], ["O", 0.2242, 0.1069, 0.9991], ["O", 0.8374, 0.4649, 0.8092], ["O", 0.9091, 0.1189, 0.6468], ["Si", 0.7236, 0.588, 0.5202], ["O", 0.7516, 0.53, 0.3904], ["Lu", 0.1898, 0.6645, 0.2936], ["Si", 0.7853, 0.3595, 0.8896], ["O", 0.308, 0.2546, 0.586], ["Si", 0.2211, 0.1595, 0.5144], ["O", 0.61, 0.0372, 0.6861], ["O", 0.8483, 0.5986, 0.5922], ["O", 0.035, 0.0629, 0.8167], ["O", 0.3307, 0.0464, 0.7664], ["Lu", 0.5118, 0.208, 0.148], ["O", 0.1417, 0.0443, 0.2231], ["O", 0.128, 0.2611, 0.1541], ["Lu", 0.4478, 0.112, 0.6204], ["O", 0.542, 0.0528, 0.2584], ["Lu", 0.7337, 0.1801, 0.6296], ["O", 0.611, 0.5131, 0.5684], ["O", 0.7906, 0.9454, 0.561], ["O", 0.7574, 0.2375, 0.8159], ["O", 0.1042, 0.768, 0.153], ["O", 0.0518, 0.5755, 0.7295], ["Lu", 0.4809, 0.3892, 0.6384], ["Lu", 0.8804, 0.6606, 0.7842], ["Lu", 0.688, 0.6897, 0.2585], ["Lu", 0.375, 0.9688, 0.9648], ["O", 0.5158, 0.6595, 0.3263], ["Lu", 0.3681, 0.9822, 0.2855], ["O", 0.5779, 0.2451, 0.5357], ["O", 0.2681, 0.6681, 0.4737], ["O", 0.6906, 0.8351, 0.1404], ["O", 0.9833, 0.0273, 0.419], ["Si", 0.4889, 0.6421, 0.8073], ["Lu", 0.4711, 0.4918, 0.2569], ["O", 0.4239, 0.8452, 0.4927], ["Lu", 0.2173, 0.4313, 0.0954], ["O", 0.8759, 0.3385, 0.2883], ["O", 0.1377, 0.0963, 0.6165]]}, "structure_after_r2scan": {"lattice_angstrom": [[11.203, -0.366, -0.017], [-0.366, 11.135, -0.524], [-0.017, -0.524, 11.505]], "sites_fractional": [["O", 0.1913, 0.8814, 0.5922], ["O", 0.3139, 0.5814, 0.1443], ["O", 0.8386, 0.3119, 0.52], ["O", 0.303, 0.0381, 0.4631], ["O", 0.6059, 0.5479, 0.1315], ["O", 0.7709, 0.085, 0.4202], ["Si", 0.8323, 0.9576, 0.4521], ["Si", 0.2906, 0.8616, 0.4908], ["Lu", 0.7148, 0.8208, 0.9618], ["O", 0.5351, 0.5102, 0.779], ["Lu", 0.3446, 0.2099, 0.8928], ["O", 0.7689, 0.8113, 0.7743], ["O", 0.8234, 0.0232, 0.9292], ["Lu", 0.2561, 0.7164, 0.0247], ["Lu", 0.4478, 0.6554, 0.5151], ["O", 0.8762, 0.7159, 0.9679], ["Lu", 0.6162, 0.8627, 0.6861], ["Si", 0.1984, 0.115, 0.1172], ["O", 0.0795, 0.5004, 0.2101], ["O", 0.898, 0.0811, 0.2115], ["Lu", 0.9408, 0.522, 0.3377], ["Lu", 0.0857, 0.7069, 0.5708], ["Lu", 0.9082, 0.1619, 0.0541], ["O", 0.5842, 0.9269, 0.8804], ["O", 0.2494, 0.825, 0.8809], ["O", 0.7071, 0.1808, 0.0932], ["Lu", 0.9792, 0.6106, 0.0697], ["O", 0.4854, 0.128, 0.9798], ["O", 0.0319, 0.7074, 0.3872], ["O", 0.8386, 0.5747, 0.1889], ["Lu", 0.0555, 0.8763, 0.2899], ["O", 0.321, 0.4962, 0.6306], ["O", 0.6444, 0.7253, 0.5454], ["O", 0.4598, 0.2542, 0.7585], ["Si", 0.0578, 0.1825, 0.7043], ["O", 0.0518, 0.4915, 0.4897], ["Lu", 0.9385, 0.1911, 0.3718], ["O", 0.3698, 0.8678, 0.1022], ["O", 0.5847, 0.3571, 0.2634], ["Lu", 0.7389, 0.4006, 0.1426], ["O", 0.0089, 0.8319, 0.7254], ["O", 0.315, 0.4942, 0.3676], ["O", 0.8863, 0.35, 0.0023], ["Lu", 0.7118, 0.0116, 0.2322], ["Lu", 0.6831, 0.3529, 0.4211], ["Lu", 0.5212, 0.4892, 0.9717], ["Lu", 0.1783, 0.9463, 0.7765], ["O", 0.3222, 0.1586, 0.192], ["O", 0.4709, 0.7251, 0.7106], ["O", 0.3567, 0.5996, 0.8832], ["Lu", 0.8923, 0.9718, 0.7525], ["O", 0.5669, 0.6875, 0.9257], ["Lu", 0.2186, 0.4086, 0.4893], ["Lu", 0.1996, 0.4942, 0.7956], ["O", 0.0781, 0.3287, 0.7023], ["O", 0.2448, 0.848, 0.3489], ["O", 0.675, 0.3888, 0.9534], ["O", 0.1306, 0.217, 0.4291], ["O", 0.783, 0.8578, 0.3507], ["O", 0.4075, 0.3618, 0.0668], ["O", 0.1274, 0.5539, 0.9677], ["O", 0.2301, 0.3494, 0.8947], ["Lu", 0.9407, 0.436, 0.6374], ["Lu", 0.653, 0.1134, 0.8971], ["O", 0.2402, 0.0675, 0.9857], ["O", 0.8585, 0.4739, 0.8142], ["O", 0.9327, 0.1345, 0.6422], ["Si", 0.7101, 0.6026, 0.5309], ["O", 0.7559, 0.5615, 0.3996], ["Lu", 0.207, 0.6398, 0.2969], ["Si", 0.8022, 0.3671, 0.8865], ["O", 0.3324, 0.2592, 0.5373], ["Si", 0.2266, 0.1534, 0.5055], ["O", 0.6132, 0.0576, 0.6995], ["O", 0.8245, 0.5927, 0.6152], ["O", 0.0559, 0.1021, 0.8169], ["O", 0.3529, 0.034, 0.7745], ["Lu", 0.5073, 0.2063, 0.1524], ["O", 0.1522, 0.0065, 0.1952], ["O", 0.1074, 0.2226, 0.1065], ["Lu", 0.4474, 0.0995, 0.6278], ["O", 0.5332, 0.0611, 0.2562], ["Lu", 0.7447, 0.1656, 0.6112], ["O", 0.5969, 0.4973, 0.5362], ["O", 0.7883, 0.9463, 0.5849], ["O", 0.7752, 0.2434, 0.8004], ["O", 0.106, 0.7412, 0.1525], ["O", 0.0607, 0.5911, 0.7133], ["Lu", 0.4754, 0.3832, 0.6395], ["Lu", 0.8991, 0.6782, 0.7885], ["Lu", 0.6881, 0.6943, 0.2553], ["Lu", 0.4033, 0.9436, 0.9405], ["O", 0.5183, 0.6566, 0.3403], ["Lu", 0.3544, 0.9816, 0.2555], ["O", 0.5873, 0.2433, 0.5436], ["O", 0.266, 0.7028, 0.4888], ["O", 0.685, 0.8413, 0.1424], ["O", 0.9735, 0.9896, 0.4291], ["Si", 0.48, 0.6405, 0.8143], ["Lu", 0.453, 0.4983, 0.239], ["O", 0.4321, 0.8747, 0.5296], ["Lu", 0.1998, 0.4142, 0.0715], ["O", 0.8463, 0.3384, 0.291], ["O", 0.1696, 0.1241, 0.6311]]}, "run_times": ["r²SCAN and HSE06 on the channel's crystal in our DFT code (8 atoms): 46 s on 16 vCPUs (Intel Xeon).", "melt, quench and vibrations of the glass with PET-MAD, 6 runs (104 atoms): 1,004 to 2,505 s each on 4 vCPUs (AMD EPYC, Intel Xeon).", "r²SCAN relaxation of the glass in our DFT code, 6 runs (104 atoms): 158 to 762 s each on 16 vCPUs (AMD EPYC, Intel Xeon).", "levels of the glass in our DFT code, once with HSE06 and twice with dielectric-dependent PBE0, 6 runs (104 atoms): 435 to 1,070 s each on 16 vCPUs (AMD EPYC, Intel Xeon).", "melt and quench of the insulator on the channel with PET-MAD, 10 runs (230 atoms): 577 to 2,145 s each on 16 vCPUs (AMD EPYC, Intel Xeon).", "r²SCAN relaxation of the stack in our DFT code, 10 runs (230 atoms): 329 to 894 s each on 16 vCPUs (AMD EPYC, Intel Xeon)."]}